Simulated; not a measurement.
{"formula": "Zn3V2O8", "space_group": "Cmce", "property": "infrared spectrum", "method": {"name": "r²SCAN, from the harmonic vibrations at Γ and the Born charges", "program": "dft", "known_error": "In our tests of r²SCAN on 200 measured infrared and Raman lines of 41 crystals, half of the frequencies were within 1.6% and nine in ten within 7%, soft ones worst, but no intensity was compared with a measurement."}, "notes": ["By symmetry, the optical modes are 10Ag + 8B1g + 7B2g + 11B3g, seen in Raman spectra alone; 12B1u + 11B2u + 8B3u, seen in infrared spectra alone; and 8Au, seen in neither.", "The lines are at their harmonic, transverse frequencies. Stability away from Γ wasn't calculated. Only some are described one by one, mostly the strongest. Intensities are areas, averaged over directions and for a mole of the formula as it's written. A relative one has the largest as 100. Brackets give the direction of the field that is absorbed. Only the main shares of the kinetic energy are given. A line with no motion named may still stretch bonds.", "The remaining notes are on the crystal's structure and ground state.", "In our tests on thirteen oxides of pentavalent V, the gap in r²SCAN was from 13% narrower than the measured one to 30% wider, and more often wider."], "caution": "Some of these results are doubtful; see the notes after them.", "structure": {"cell": {"a": 6.052, "b": 11.54, "c": 8.243}, "sites": [["Zn", "4a", 0, 0, 0], ["Zn", "8e", 0.25, 0.1361, 0.25], ["V", "8f", 0, 0.1223, 0.6202], ["O", "8f", 0, 0.0005, 0.7547], ["O", "8f", 0, 0.2501, 0.2277], ["O", "16g", 0.2284, 0.1183, 0.5011]], "relaxed_in": "r²SCAN", "starting_structure": "a calculated one from the Materials Project"}, "values": {"infrared_active_lines": 31, "strongest_line_cm-1": 805, "its_intensity_km_per_mol": 2313, "total_intensity_km_per_mol": 10831, "highest_polar_longitudinal_frequency_cm-1": 929, "lines": [{"frequency_cm-1": 100, "symmetry": "B1u (∥ c)", "relative_intensity": 0, "raman_active": false, "kinetic_energy": "Zn 95%"}, {"frequency_cm-1": 212, "symmetry": "B1u (∥ c)", "relative_intensity": 22, "raman_active": false, "kinetic_energy": "Zn 56%, O 27%, V 17%"}, {"frequency_cm-1": 235, "symmetry": "B2u (∥ b)", "relative_intensity": 26, "raman_active": false, "kinetic_energy": "Zn 62%, O 32%"}, {"frequency_cm-1": 660, "symmetry": "B1u (∥ c)", "relative_intensity": 79, "raman_active": false, "kinetic_energy": "O 66%, V 33%", "motion": "stretches V–O antisymmetrically"}, {"frequency_cm-1": 672, "symmetry": "B2u (∥ b)", "relative_intensity": 90, "raman_active": false, "kinetic_energy": "O 67%, V 32%", "motion": "stretches V–O antisymmetrically"}, {"frequency_cm-1": 798, "symmetry": "B1u (∥ c)", "relative_intensity": 25, "raman_active": false, "kinetic_energy": "O 72%, V 28%", "motion": "stretches V–O antisymmetrically"}, {"frequency_cm-1": 805, "symmetry": "B3u (∥ a)", "relative_intensity": 100, "raman_active": false, "kinetic_energy": "O 65%, V 35%", "motion": "stretches V–O antisymmetrically"}, {"frequency_cm-1": 834, "symmetry": "B2u (∥ b)", "relative_intensity": 25, "raman_active": false, "kinetic_energy": "O 93%", "motion": "stretches V–O"}, {"frequency_cm-1": 848, "symmetry": "B1u (∥ c)", "relative_intensity": 22, "raman_active": false, "kinetic_energy": "O 93%", "motion": "stretches V–O"}, {"frequency_cm-1": 899, "symmetry": "B2u (∥ b)", "relative_intensity": 9, "raman_active": false, "kinetic_energy": "O 75%, V 25%", "motion": "stretches V–O antisymmetrically"}], "all_absorbing_lines_cm-1": [100, 104, 128, 157, 165, 173, 180, 193, 200, 212, 235, 260, 274, 295, 301, 310, 315, 325, 338, 358, 405, 414, 437, 456, 660, 672, 798, 805, 834, 848, 899], "their_relative_intensities": [0, 0, 0, 6, 0, 6, 20, 2, 8, 22, 26, 0, 0, 1, 0, 3, 0, 0, 11, 3, 1, 6, 1, 0, 79, 90, 25, 100, 25, 22, 9]}, "ground_state": {"method": "r²SCAN", "program": "dft", "energy_above_hull_meV_per_atom": 0, "magnetic_order": "none"}, "notes_on_the_results": {"notes": ["The second strongest line, at 672 cm⁻¹, is 90% as strong as the strongest, so a small error could make them change places.", "The Born charges, as means over directions and each element's atoms, are 2.71 for Zn, 3.85 for V and −1.98 for O."]}, "run_times": {"this_property": ["r²SCAN DFPT Γ-point phonons, permittivity and Born charges with their ground state (26 atoms, 45 k-points): 19 min on 16 vCPUs (Intel Xeon)."]}}